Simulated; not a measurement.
{"formula": "CsCdInTe3", "space_group": "C2/c", "property": "the band gap in LAK, TASK, mTASK or HLE17, semilocal stand-ins for a hybrid", "method": {"name": "a meta-GGA made for gaps, starting from the crystal as relaxed in r²SCAN+rVV10", "program": "VASP 6.6.1", "settings": {"functional": "HLE17"}, "run_in": "HLE17", "in_general": "Each meta-GGA is self-consistent on the ground state's structure and magnetic order, without spin–orbit coupling. Against measured gaps, our mean signed errors for s–p semiconductors and for insulators over 4.5 eV were: TASK +0.1 and −0.5 eV, mTASK +0.4 and +0.5, LAK −0.2 and −2.4, HLE17 −0.3 and −1.7, and r²SCAN −0.6 and −2.5. All were low for oxides with empty d shells, and TASK averaged −0.7 in oxides and fluorides. VASP gives the levels, and our own scripts find the band edges. Any check in GPAW calls Libxc through a wrapper of our own for LAK and HLE17, and makes some of its PAW files afresh.", "caveats": ["HLE17's authors scaled its exchange and correlation empirically, partly to match semiconductors' measured band gaps, and this crystal may have been among those used."]}, "values": {"band_gap_in_HLE17_in_eV": 1.75, "excess_of_the_least_direct_gap_over_the_band_gap_in_HLE17_in_eV": 0}, "structure": {"cell": {"a": 12.591, "b": 12.591, "c": 24.51, "beta": 97.37}, "sites": [["Cs", "8f", 0.0814, 0.312, 0.0769], ["Cs", "8f", 0.1679, 0.0628, 0.4232], ["Cd", "4e", 0, 0.4394, 0.25], ["Cd", "4e", 0, 0.9353, 0.25], ["Cd", "8f", 0.2479, 0.3126, 0.75], ["In", "8f", 0.0321, 0.3127, 0.8785], ["In", "8f", 0.2181, 0.0626, 0.6218], ["Te", "8f", 0.0753, 0.1877, 0.5509], ["Te", "8f", 0.097, 0.0727, 0.1792], ["Te", "8f", 0.1179, 0.4482, 0.6791], ["Te", "8f", 0.1324, 0.3021, 0.3208], ["Te", "8f", 0.1532, 0.1771, 0.8209], ["Te", "8f", 0.1746, 0.4376, 0.9492]], "relaxed_in": "r²SCAN+rVV10", "starting_structure": "a measured one from the Crystallography Open Database"}, "notes_on_the_results": {"notes": ["Band gap in HLE17, by VASP, on the structure that r²SCAN+rVV10 gave: 1.75 eV, direct, at Γ.", "Band gap in r²SCAN+rVV10 itself, by our DFT code in the ground state: 1.73 eV, direct, at Γ."]}, "run_times": {"this_calculation": ["VASP, HLE17 ground state and band-edge search (48 atoms, 9 k-points): 1.8 h on 60 vCPUs (Intel Xeon)."]}}